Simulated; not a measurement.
{"formula": "CoAs3", "space_group": "Im-3", "property": "point defect", "of": {"defect": "interstitial H"}, "method": {"name": "r²SCAN supercell at one k-point, searched from several starting structures in PBEsol, corrected for its size, and set against HSE06's band edges", "program": "VASP 6.6.1, with our DFT code for the band edges and the permittivity, and pydefect 0.10.1 for the correction", "known_error": "Hydrogen's levels were 0.07 eV from measured ones on average in eight semiconductors; formation energies were 0.5 eV off for Schottky and Frenkel pairs, nearly all in halides, and a like calculation of neutral oxygen vacancies was 0.8 eV off."}, "notes": ["H₂ is taken as no richer than at 1000 K and 1 bar, and all else is at 0 K."], "caution": "Some of these results are doubtful; see the notes after them.", "values": {"host_band_gap_eV": 0.61, "stable_charges": [0, -1], "transition_levels": [{"charges": "0/-1", "above_valence_band_eV": 0.6, "below_conduction_band_eV": 0.01}], "formation_energy_with_fermi_level_at_valence_band_top_eV": {"+1": 1.73, "0": 1.67, "-1": 2.26}, "formation_energy_with_fermi_level_in_mid_gap_eV": 1.67, "growth_for_these_energies": {"favours_the_defect": "most", "chemical_potentials_from_elements_at_0_K_eV": {"H": -0.71}, "in_equilibrium_with": ["H₂ gas at 1000 K and 1 bar"]}, "unpaired_electrons": {"0": 1, "-1": 0}}, "structure": {"cell": {"a": 8.2}, "sites": [["Co", "8c", 0.25, 0.25, 0.25], ["As", "24g", 0, 0.1507, 0.3417]], "relaxed_in": "r²SCAN", "starting_structure": "a measured one from the Crystallography Open Database"}, "ground_state": {"method": "r²SCAN", "program": "our DFT code", "energy_above_hull_meV_per_atom": 0, "magnetic_order": "none"}, "notes_on_the_results": {"notes": ["Charges from +1 to −1 were calculated, in a supercell of 64 atoms whose images lie 11.6 Å apart. There, at one mean-value k-point, away from Γ, VASP relaxed ten defect structures with PBEsol, and then, with r²SCAN, the best at each charge that the defect held. A relaxation stops, often at its first step in the second functional, once it is predicted to gain under 4 meV more in the first or 8 meV in the second, and that gain is counted. One that runs out of steps may have up to 50 meV left. The size correction (after Kumagai and Oba) uses a static permittivity of 24, from our DFT code's perturbation theory with r²SCAN. That functional gives this crystal a direct gap of only 0.18 eV, so the permittivity is a rough one, from a coarse k-mesh that avoids the points of high symmetry.", "Aligned by the mean electrostatic potential, HSE06's valence-band top lies 0.06 eV below r²SCAN's, and its conduction-band bottom 0.41 eV above r²SCAN's, whose gap is 0.13 eV with the supercell's settings. Unless it is said below, a deep level stays put while those edges move, so its depth changes by that edge's shift.", "No positive state was found to be stable in the gap (though the crossing (+1/0) lies only 0.06 eV inside the valence band).", "At a charge of 0, with one unpaired electron and 71% of the atoms' spin on one As and two Co, it has 1 As at 1.56 Å, and one As atom has moved 0.8 Å towards it. At a charge of −1, it has 12 As at 2.88 to 3.16 Å and 3 Co at 3.44 to 3.50 Å.", "At a charge of +1 it or the atoms near it can rearrange, but the best such structure that was found misses being stable by 0.06 eV where it comes nearest: it has 1 Co at 1.51 Å.", "The level (0/−1) lies inside r²SCAN's own conduction band, and would leave the gap if it moved with that edge to HSE06's. The level (0/−1) lies so near the conduction-band bottom that the charge −1 may not be stable. Only the nearest neighbours are listed, so longer bonds may be left out. HSE06 may make the gap of a non-magnetic compound of Co far too wide, as it does pyrite's by over 1 eV, so levels may lie nearer one edge or both than is given. The edges' error also passes into the formation energies of charged states, and of those with a shallow or localised carrier.", "The remaining notes are on the crystal's structure and ground state.", "In r²SCAN, a gap as narrow as this crystal's is often half the real one, or less."]}, "run_times": {"this_property": ["Our DFT code, r²SCAN single point (16 atoms, 32 k-points): 14 s on 4 vCPUs (Intel Xeon Platinum 8175M).", "Our DFT code, HSE06 single point with band energies, 2 runs (16 atoms, 4×4×4 k-mesh): 55 s (bands at 2 k-points) and 2.3 min (bands at 1 k-point) on 16 vCPUs.", "Our DFT code, r²SCAN single point with band energies (16 atoms, 4×4×4 k-mesh, bands at 4 k-points): 8 s on 4 vCPUs (Intel Xeon 6975P-C).", "Our DFT code, r²SCAN DFPT permittivity and Born charges with their ground state (16 atoms, 3×3×3 k-mesh): 26 min on 4 vCPUs (Intel Xeon 6975P-C).", "Our DFT code, r²SCAN DFPT Γ-point phonons with their ground state (16 atoms, 3×3×3 k-mesh): 93 min on 4 vCPUs (Intel Xeon Platinum 8124M).", "pydefect, finite-size charge corrections, 10 runs: 2 s each on 4 vCPUs, summing to 20 s.", "Its runs, timed or not, include those on the perfect crystal, and any on an element, but not those behind its hull of competing phases."]}}